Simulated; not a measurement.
{"formula": "Fe4NiGe2", "space_group": "R-3m", "property": "band gap", "method": {"name": "HSE06, without phonons or spin–orbit coupling", "program": "dft", "known_error": "In our tests HSE06 closed several narrow gaps, of up to 0.3 eV, and an optical one of 0.75 eV. A zero can also be false where the real crystal has a lower symmetry."}, "notes": ["The remaining notes are on the crystal's structure and ground state.", "r²SCAN puts the magnetic metals Cr, Fe and Co too low in energy beside many of their compounds, so one that has been made can seem unstable, most of all where that element is among its competing phases.", "r²SCAN can give a metal moments that are too large, or that the real one lacks, and can choose the wrong order."], "structure": {"cell": {"a": 4.041, "c": 18.087}, "sites": [["Fe", "6c", 0, 0, 0.1389], ["Fe", "6c", 0, 0, 0.4298], ["Ni", "3a", 0, 0, 0], ["Ge", "6c", 0, 0, 0.2758]], "relaxed_in": "r²SCAN", "starting_structure": "a calculated one from the Alexandria database"}, "values": {"band_gap_eV": 0.0}, "ground_state": {"method": "r²SCAN", "program": "dft", "energy_above_hull_meV_per_atom": 66, "band_gap_eV": 0.0, "magnetic_order": "ferromagnetic"}, "notes_on_the_results": {"notes": ["Neither spin has a gap at the Fermi level in HSE06."]}, "run_times": {"this_property": ["HSE06 single point with band energies (7 atoms, 196 k-points, bands at 11 k-points, spin-polarised): 46 s on 16 vCPUs (AMD EPYC).", "HSE06 single point (7 atoms, 196 k-points, spin-polarised): 30 s on 16 vCPUs (AMD EPYC).", "Together these used 20 vCPU-minutes."]}}